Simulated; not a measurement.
{"formula": "Pt2FeAl", "space_group": "P4/mmm", "property": "altermagnetism and spin splitting", "method": {"name": "r²SCAN", "program": "dft", "known_error": "Its classing of a given order agreed with a second analysis for all 137 antiferromagnets in our tests, so it is as sure as the calculated order and structure."}, "notes": ["These values belong to the calculated collinear order, which may well not be the real one, and another order would have others.", "The values leave out spin–orbit coupling.", "The remaining notes are on the crystal's structure and ground state.", "r²SCAN puts the magnetic metals Cr, Fe and Co too low in energy beside many of their compounds, so one that has been made can seem unstable, most of all where that element is among its competing phases.", "r²SCAN can give a metal moments that are too large, or that the real one lacks, and can choose the wrong order."], "caution": "The crystal's structure or ground state is in some doubt; see the notes after the results.", "values": {"is_altermagnet": false, "largest_spin_moment_within_a_sphere_μB": 3.31}, "structure": {"cell": {"a": 2.795, "c": 7.213}, "sites": [["Pt", "2g", 0, 0, 0.2606], ["Fe", "1c", 0.5, 0.5, 0], ["Al", "1d", 0.5, 0.5, 0.5]], "relaxed_in": "r²SCAN", "starting_structure": "a calculated one from the Alexandria database"}, "ground_state": {"method": "r²SCAN", "program": "dft", "energy_above_hull_meV_per_atom": 25, "magnetic_order": "antiferromagnetic", "kind_of_order_is_decided_in_this_method": false}, "notes_on_the_results": {"notes": ["In the calculated order, spins are parallel out to 6.25 Å, and opposed in all of the Fe–Fe pairs at 7.21 Å and in all at 7.74 Å. The real crystal's pattern can be another.", "It isn't an altermagnet, since a translation takes one spin's atoms to the other's, which makes the two spins' bands the same at every k-point. None of the orders that were searched is one.", "The remaining notes are on the crystal's structure and ground state.", "The magnetic order is undecided, since the lowest states are too close to rank with confidence."]}}